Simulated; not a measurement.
{"property": "core-level binding energies and their shifts (XPS)", "surface": "bare CoSi₂(111), ending in a Si–Co–Si trilayer", "species": "Al(NMe2)3 (tris(dimethylamido)aluminium), adsorbed whole. Its Al is bonded to 1 Co of the surface; 2 of its N are each bonded to 1 Si of the surface.", "structure_from": "r²SCAN+rVV10 in our DFT code relaxed it, after a search with a learned potential. It's the lowest structure found in which the adsorbate stays whole, and its reactions, which may lead lower, weren't searched for. In that functional it lies at -3.48 eV from the clean slab and the free adsorbate.", "series": ["Core levels after adsorption of compounds of Al on bare CoSi₂(111), ending in a Si–Co–Si trilayer, changing the ligands", "Core levels after adsorption of Al(NMe2)3 on bare silicides and aluminides, changing the compound"], "slab": "The slab was cut from the bulk crystal, with 3 Si–Co–Si trilayers. The lowest is held at the bulk's places. Here its cell has 54 Si, 27 Co, Al, 6 C, 3 N and 18 H in all, on 1.10 nm², which makes 0.91 of the added species per nm².", "definition": "A binding energy is the energy that takes one electron out of that atom's core shell, with the other electrons relaxed and the nuclei held, as in the main line of an X-ray photoelectron spectrum (XPS). It counts from the Fermi level. For a shift from a gas, the clean face's work function is added. A shift is this line less the other, so that a positive one is a higher binding energy. Its initial-state part is the change in the depth of the shell's Kohn–Sham level without a hole, and its final-state part is the rest, which is negative where the hole is better screened. Satellites, multiplets and vibrations are left out.", "method": "Plane-wave PAW DFT in VASP 6.6.1, in r²SCAN, RPBE and PBEsol, all on that one structure, with a cutoff of 450 eV, real-space projectors, Gaussian smearing of 0.15 eV, a shifted 3×3 mesh, and the Coulomb kernel cut off across the vacuum. The PAW files are Si_GW, Co, Al_GW, C, N_GW and H. Each energy is the difference of two self-consistent total energies, with and without the hole (ΔSCF). The hole is spherical and has no spin, and the rest of the core is frozen. The runs have no spin. The electron goes to the Fermi level. Our own classical correction, for a charge and its mirror image with the calculated dipole, takes out the repulsion of the hole's periodic images. Charges are Bader's, from critic2, and count the hole's own. They're only a rough guide to a shift, since a hole makes its atom's basin swell, and the border between two atoms of one element moves easily. So a species' gain of Bader electrons overstates what the hole draws from the slab, most of all where its atom is bonded to the surface. A bond here is a distance within about 0.4 Å of the sum of two covalent radii.", "scale": "The calculation gives only differences, so each functional is made to match one measured line of each element, which no shift depends on: Al 2p3/2 at 72.7 eV from the Fermi level in aluminium (as given by Preobrajenski et al., 2021); N 1s at 405.52 eV in NH3 gas (as given by Jana and Herbert, 2023); C 1s at 290.84 eV in CH4 gas (as given by Wang and Chong, 2025); Co 2p3/2 at 778.06 eV from the Fermi level in CoTe₂ (as given by Shelke et al., 2025); Si 2p3/2 at 107.1 eV in SiH4 gas (our estimate from the 107.3 eV that Ozaki et al., 2016 give for Si 2p, which we take for the doublet's centre).", "known_errors": "Our lab check was on faces of metals, clean and with atoms or small molecules. r²SCAN missed 19 measured shifts of the substrate's own top atoms by 0.07 eV on average, or 20% of their mean size (RPBE by 0.06 eV and PBEsol by 0.06 eV), and by 0.1 at most, and had the right sign in 15 of the 15 of 0.2 eV or more. It missed 34 binding energies by 0.20 eV on average, or 0.05% (RPBE by 0.26 eV and PBEsol by 0.27 eV), and by 0.7 at most. In a change of those from one species or surface to another it missed by 0.29 eV, or 23% of the changes' mean size. That met our own marks. It had no case like this one, with such a species on this sort of substrate, so these values' errors may be larger. The scale of Al and Co is set in a metallic crystal, and carries over to other materials less well. On such scales r²SCAN's binding energies of gases were off from measurements by -0.1 to +0.1 eV for Sn, -1.2 to -0.3 eV for Ti, -1.1 to -0.3 eV for Cr, +0.3 to +0.4 eV for Fe and +0.2 to +0.9 eV for Co (at most 0.3%), and no other element was tested. A distance between such a line and another element's has that error too, and shifts between like compounds should be surer. On the molecules by which we chose the PAW files, r²SCAN's shifts differed on average from those of all-electron PySCF, whose whole core relaxes, by 0.15 eV for Al (6%; 6 molecules; 0.09 eV in the final-state part alone), 0.04 eV for N (1%; 8 molecules; 0.02 eV in the final-state part alone), 0.05 eV for C (1%; 10 molecules; 0.03 eV in the final-state part alone), 0.04 eV for Co (5%; 2 molecules; 0.17 eV in the final-state part alone) and 0.18 eV for Si (7%; 6 molecules; 0.11 eV in the final-state part alone). In tests on Al, Cu or Ru, a line moved by 0.02 eV on average and 0.07 at most with the holes twice as far apart, at the same coverage (6 holes, in PBEsol); by 0.01 eV on average and 0.02 at most with a finer k-mesh (6 holes, in PBEsol); by 0.04 eV on average and 0.14 at most with a cutoff of 600 eV and exact projectors (6 holes, in r²SCAN). At the top of a tall species the holes' distance moved one by 0.11 eV. No thicker slab of a metal was tested. No shift of a surface species from a free molecule was checked against measurements, and such a one also has the error of the face's vacuum level. The lines are for this coverage, and include the field of the species in the other cells. In three PBEsol tests outside metals, a quarter of the coverage moved a line by 0.14 to 0.37 eV, or 14 to 27% of the species' change to the vacuum level. A line also depends on its structure: bonds 0.02 Å shorter moved one molecule's Hf 4f by 0.22 eV.", "substrate": {"about": "Its own lines are of a hole in a supercell of 81 atoms of the bulk crystal, at the slab's calculated lattice. The scales' crystals have lattices of their own, so even a pure metal's line can differ a little from the one that sets its scale.", "binding_energy_eV": {"Co 2p3/2": {"r²SCAN": 778.54, "RPBE": 778.61, "PBEsol": 778.59}, "Si 2p3/2": {"r²SCAN": 99.39, "RPBE": 99.5, "PBEsol": 99.58}}, "clean_face's_work_function_eV": {"r²SCAN": 5.29, "RPBE": 5.06, "PBEsol": 5.2}, "work_function_with_the_species_in_r²SCAN_eV": 3.89}, "lines": [{"line": "Al 2p3/2", "atom": "Al1", "which_is": "Al in Al(NMe2)3, bonded to 3 N, and to Co of the surface", "atoms_like_it_with_itself": 1, "bond_lengths_ang": {"N": [1.81, 2.01, 2.01], "surface Co": [2.42]}, "height_over_the_clean_face's_outermost_heavy_atom_ang": 1.8, "binding_energy_eV": {"r²SCAN": 73.21, "RPBE": 73.25, "PBEsol": 73.14}, "shifts": [{"from": "free Al(NMe2)3's Al bonded to 3 N", "eV": {"r²SCAN": -0.17, "RPBE": -0.29, "PBEsol": -0.21}, "initial-state_part_in_r²SCAN_eV": 2.23, "final-state_part_in_r²SCAN_eV": -2.4}], "in_r²SCAN": {"bader_charge_without_and_with_the_hole_e": [2.27, 1.84], "species'_gain_of_bader_electrons_with_the_hole": 1.21, "correction_for_the_hole's_images_already_included_eV": -0.03}}, {"line": "N 1s", "atom": "N2", "which_is": "N in Al(NMe2)3, bonded to 2 C and Al, and to Si of the surface", "atoms_like_it_with_itself": 2, "bond_lengths_ang": {"C": [1.48, 1.49], "Al": [2.01], "surface Si": [1.91]}, "height_over_the_clean_face's_outermost_heavy_atom_ang": 2.0, "binding_energy_eV": {"r²SCAN": 398.97, "RPBE": 399.0, "PBEsol": 399.14}, "shifts": [{"from": "free Al(NMe2)3's N bonded to 2 C and Al", "eV": {"r²SCAN": 0.82, "RPBE": 0.68, "PBEsol": 0.74}, "initial-state_part_in_r²SCAN_eV": 3.21, "final-state_part_in_r²SCAN_eV": -2.39}], "in_r²SCAN": {"bader_charge_without_and_with_the_hole_e": [-1.6, -1.37], "species'_gain_of_bader_electrons_with_the_hole": 0.43, "correction_for_the_hole's_images_already_included_eV": -0.03}}, {"line": "C 1s", "atom": "C3", "which_is": "C in Al(NMe2)3, bonded to 3 H and N", "atoms_like_it_with_itself": 1, "bond_lengths_ang": {"H": [1.09, 1.1, 1.1], "N": [1.44]}, "height_over_the_clean_face's_outermost_heavy_atom_ang": 3.4, "doubt": "With a hole in every cell the work function is under 2 eV, so the species probably draws too many electrons. In one such test, putting the holes twice as far apart cut those by 30%, and the line by 0.11 eV.", "binding_energy_eV": {"r²SCAN": 285.14, "RPBE": 285.19, "PBEsol": 285.16}, "shifts": [{"from": "free Al(NMe2)3's C bonded to 3 H and N", "eV": {"r²SCAN": -0.62, "RPBE": -0.72, "PBEsol": -0.67}, "initial-state_part_in_r²SCAN_eV": 1.03, "final-state_part_in_r²SCAN_eV": -1.65}], "in_r²SCAN": {"bader_charge_without_and_with_the_hole_e": [0.4, -0.74], "species'_gain_of_bader_electrons_with_the_hole": 0.38, "correction_for_the_hole's_images_already_included_eV": -0.17}}, {"line": "C 1s", "atom": "C4", "which_is": "C in Al(NMe2)3, bonded to 3 H and N", "atoms_like_it_with_itself": 5, "bond_lengths_ang": {"H": [1.09, 1.09, 1.09], "N": [1.49]}, "height_over_the_clean_face's_outermost_heavy_atom_ang": 2.6, "binding_energy_eV": {"r²SCAN": 285.43, "RPBE": 285.45, "PBEsol": 285.43}, "shifts": [{"from": "free Al(NMe2)3's C bonded to 3 H and N", "eV": {"r²SCAN": -0.33, "RPBE": -0.46, "PBEsol": -0.41}, "initial-state_part_in_r²SCAN_eV": 1.75, "final-state_part_in_r²SCAN_eV": -2.08}], "in_r²SCAN": {"bader_charge_without_and_with_the_hole_e": [0.28, -0.82], "species'_gain_of_bader_electrons_with_the_hole": 0.4, "range_of_the_like_atoms'_initial-state_shifts_from_this_one_eV": [-0.26, 0.14], "correction_for_the_hole's_images_already_included_eV": -0.06}}, {"line": "N 1s", "atom": "N5", "which_is": "N in Al(NMe2)3, bonded to 2 C and Al", "atoms_like_it_with_itself": 1, "bond_lengths_ang": {"C": [1.44, 1.44], "Al": [1.81]}, "height_over_the_clean_face's_outermost_heavy_atom_ang": 3.3, "doubt": "With a hole in every cell the work function is under 2 eV, so the species probably draws too many electrons. In one such test, putting the holes twice as far apart cut those by 30%, and the line by 0.11 eV.", "binding_energy_eV": {"r²SCAN": 397.63, "RPBE": 397.69, "PBEsol": 397.84}, "shifts": [{"from": "free Al(NMe2)3's N bonded to 2 C and Al", "eV": {"r²SCAN": -0.52, "RPBE": -0.62, "PBEsol": -0.56}, "initial-state_part_in_r²SCAN_eV": 1.02, "final-state_part_in_r²SCAN_eV": -1.54}], "in_r²SCAN": {"bader_charge_without_and_with_the_hole_e": [-1.49, -1.28], "species'_gain_of_bader_electrons_with_the_hole": 0.47, "correction_for_the_hole's_images_already_included_eV": -0.18}}, {"line": "Co 2p3/2", "atom": "Co6", "which_is": "surface Co bonded to 7 Si, and to Al of the species", "atoms_like_it_with_itself": 1, "bond_lengths_ang": {"Si": "2.22 to 2.34", "species Al": [2.42]}, "height_over_the_clean_face's_outermost_heavy_atom_ang": -0.6, "binding_energy_eV": {"r²SCAN": 778.57, "RPBE": 778.63, "PBEsol": 778.61}, "shifts": [{"from": "the substrate's own line", "eV": {"r²SCAN": 0.03, "RPBE": 0.02, "PBEsol": 0.02}, "initial-state_part_in_r²SCAN_eV": 0.06, "final-state_part_in_r²SCAN_eV": -0.03}], "in_r²SCAN": {"bader_charge_without_and_with_the_hole_e": [-1.62, -1.26], "correction_for_the_hole's_images_already_included_eV": 0.0}}, {"line": "Si 2p3/2", "atom": "Si7", "which_is": "surface Si bonded to 3 Co and 2 Si, and to N of the species", "atoms_like_it_with_itself": 1, "bond_lengths_ang": {"Co": [2.29, 2.3, 2.31], "Si": [2.58, 2.62], "species N": [1.91]}, "height_over_the_clean_face's_outermost_heavy_atom_ang": 0.1, "binding_energy_eV": {"r²SCAN": 99.46, "RPBE": 99.56, "PBEsol": 99.64}, "shifts": [{"from": "the substrate's own line", "eV": {"r²SCAN": 0.07, "RPBE": 0.06, "PBEsol": 0.06}, "initial-state_part_in_r²SCAN_eV": 0.09, "final-state_part_in_r²SCAN_eV": -0.02}], "in_r²SCAN": {"bader_charge_without_and_with_the_hole_e": [0.96, 0.09], "correction_for_the_hole's_images_already_included_eV": 0.0}}, {"line": "Si 2p3/2", "atom": "Si8", "which_is": "surface Si bonded to 3 Co and Si, and to N of the species", "atoms_like_it_with_itself": 1, "bond_lengths_ang": {"Co": [2.29, 2.3, 2.3], "Si": [2.58], "species N": [1.92]}, "height_over_the_clean_face's_outermost_heavy_atom_ang": 0.1, "binding_energy_eV": {"r²SCAN": 99.47, "RPBE": 99.56, "PBEsol": 99.64}, "shifts": [{"from": "the substrate's own line", "eV": {"r²SCAN": 0.08, "RPBE": 0.06, "PBEsol": 0.06}, "initial-state_part_in_r²SCAN_eV": 0.09, "final-state_part_in_r²SCAN_eV": -0.01}], "in_r²SCAN": {"bader_charge_without_and_with_the_hole_e": [0.95, 0.08], "correction_for_the_hole's_images_already_included_eV": 0.0}}], "agreement_of_the_functionals": {"shifts_whose_sign_they_agree_on": 5, "shifts_whose_sign_they_disagree_on": 0, "other_shifts_within_0.1_eV_of_zero_in_one_or_more": 3, "their_mean_span": "0.08 eV, or 24% of the shifts' mean size"}, "clean_face's_top_atoms'_binding_energies_in_r²SCAN_eV": ["Si bonded to 3 Co and 3 Si, 0.0 Å deep: 98.54", "Co bonded to 7 Si, 0.7 Å deep: 778.24", "Si bonded to 4 Co and 3 Si, 1.4 Å deep: 99.23", "Si bonded to 4 Co, 2.9 Å deep: 99.33"], "structure": {"about": "In Å, with z along the outward normal. The atoms with lines are numbered, and the rest of the species and the slab's nearest atoms follow.", "cell_ang": [[11.259, 0.0, 0.0], [-5.629, 9.75, 0.0], [0.0, 0.0, 23.0]], "atoms": ["Al1 0.00 0.00 0.00", "N2 -0.08 2.01 0.14", "C3 2.25 -1.03 1.64", "C4 1.18 2.43 0.81", "N5 0.91 -0.52 1.48", "Co6 0.05 -0.02 -2.42", "Si7 0.00 2.19 -1.76", "Si8 -1.89 -1.09 -1.76", "C 0.32 -0.26 2.77", "H 2.26 -1.96 2.23", "H 2.71 -1.25 0.67", "H 2.90 -0.30 2.16", "H -0.69 0.16 2.68", "H 0.91 0.46 3.36", "H 0.24 -1.17 3.38", "C -1.20 2.70 0.83", "H 1.33 3.51 0.66", "H 2.03 1.90 0.40", "H 1.11 2.21 1.88", "H -2.14 2.48 0.33", "H -1.24 2.38 1.87", "H -1.05 3.78 0.79", "C -2.95 -0.30 0.81", "N -1.78 -0.93 0.15", "C -1.55 -2.24 0.82", "H -3.21 0.63 0.32", "H -2.73 -0.12 1.86", "H -3.82 -0.97 0.73", "H -0.65 -2.72 0.43", "H -2.40 -2.90 0.64", "H -1.42 -2.08 1.89", "Si 1.90 -1.10 -1.83", "Si -1.81 1.05 -3.19", "Co 1.88 3.24 -2.54", "Co -1.86 -3.24 -2.53", "Co -1.86 3.25 -2.58", "Co -3.74 0.00 -2.58", "Si 1.89 1.07 -3.26", "Si 0.02 -2.17 -3.26", "Si 0.01 0.00 -4.76", "Si 0.02 4.34 -3.25", "Si -3.75 -2.18 -3.25", "Si -3.77 2.18 -1.97", "Si 3.77 2.17 -1.87", "Si 0.01 -4.34 -1.86", "Si 5.63 -1.07 -1.86", "Si 1.90 5.41 -1.87", "Si -1.88 5.41 -1.85", "Co 3.76 0.00 -2.46"]}, "run_times": ["the ground state of a slab in VASP, in PBEsol and then RPBE and then r²SCAN (109 atoms): 2,109 s on 16 vCPUs (AMD EPYC).", "a core hole of a slab in VASP, in PBEsol and then RPBE and then r²SCAN, 8 runs (109 atoms): 1,160 to 2,433 s each on 16 vCPUs (AMD EPYC, Intel Xeon)."]}